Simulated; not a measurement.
{"formula": "Ag2BiO3", "space_group": "Pnn2", "property": "point defect", "of": {"defect": "Cl on O's site", "site": ["O", "4c", 0.1085, 0.7139, 0.5075]}, "method": {"name": "DD-RSH-CAM supercell at one k-point, with the atoms held where r²SCAN left them after a search in PBEsol, and corrected for its size", "program": "VASP 6.6.1, with our DFT code for the band gap and the permittivities, and pydefect 0.10.1 for the correction", "known_error": "Seventeen donors' levels were 0.19 eV from measured ones on average, but the six deeper than 0.1 eV were 0.4 off and the worst 1.7."}, "notes": ["Only the nearest neighbours are listed, so longer bonds may be left out.", "In our tests on nine oxides of Zn, Cd or main-group metals, DD-RSH-CAM's gap was always wider than the measured one, by 0.7 eV on average. So this gap may be too wide, and levels may lie nearer one edge or both than is given.", "The remaining notes are on the crystal's structure and ground state.", "r²SCAN puts Cu's and Ag's filled d levels too high, so such a compound's gap is typically 0.8 to 1.5 eV too narrow, and can close."], "caution": "Some of these results are doubtful; see the notes after them.", "structure": {"cell": {"a": 6.041, "b": 6.302, "c": 9.595}, "sites": [["Ag", "4c", 0.0278, 0.2532, 0], ["Ag", "4c", 0.2467, 0.0011, 0.2569], ["Bi", "2a", 0, 0, 0.6459], ["Bi", "2b", 0, 0.5, 0.3554], ["O", "4c", 0.1085, 0.7139, 0.5075], ["O", "4c", 0.1738, 0.6844, 0.1968], ["O", "4c", 0.1969, 0.8214, 0.8186]], "relaxed_in": "r²SCAN", "starting_structure": "a measured one from the Crystallography Open Database"}, "values": {"host_band_gap_eV": 1.87, "stable_charges": null, "transition_levels": [{"charges": "+1/-1", "above_valence_band_eV": null, "below_conduction_band_eV": null}]}, "ground_state": {"method": "r²SCAN", "program": "our DFT code", "energy_above_hull_meV_per_atom": 0, "magnetic_order": "none"}, "notes_on_the_results": {"notes": ["Charges from +1 to −1 were calculated, in a supercell of 96 atoms whose images lie 12.1 Å apart. There, at one mean-value k-point, away from Γ, VASP relaxed 14 defect structures with PBEsol, and then, with r²SCAN, the best at each charge that the defect held. A relaxation stops, often at its first step in the second functional, once it is predicted to gain under 4 meV more in the first or 8 meV in the second, and that gain is counted. One that runs out of steps may have up to 50 meV left. The size correction (after Kumagai and Oba) uses a static permittivity of 20 to 23 by axis. Of three sites it is on the one that is lowest at a charge of +1, by 0.11 and 0.21 eV in PBEsol. Its other charges were started only there, and on another site its levels may differ.", "VASP then ran DD-RSH-CAM on two of the defect's structures and on the perfect cell, with the atoms held. Those are the states that were stable in r²SCAN or might become so, and the hybrid hasn't tested any other charge. The valence-band top is the perfect cell's highest level, moved by r²SCAN's step from its k-point to the true top, and the gap of 1.9 eV is DD-RSH-CAM's by our DFT code. These values leave out spin–orbit coupling, which narrows the ground state's gap by 0.04 eV. DD-RSH-CAM's share of exact exchange falls from 100% at short range to 12% at long range, which is the inverse of the crystal's electronic permittivity, and is half way between at 0.4 Å.", "As the Fermi level rises through the gap, the defect's charge seems to go from +1 to −1. (+1/−1) isn't settled: at a charge of 0, its electron might trap itself in so polar a crystal, and no distortion that would trap it was calculated. Whatever that state's energy, the charges +1 and −1 cross 0.93 eV above the valence-band top and 0.94 eV below the conduction-band bottom, so the donor level is at least that deep. The charge of −1 may not be stable at all, since the state at a charge of 0 may lie lower.", "Counting from the valence-band top, the study from r²SCAN's energies, in HSE06's gap of 1.6 eV, has (+1/−1) unsettled at 0.77 eV.", "At a charge of +1, it has 2 Ag at 2.57 to 2.72 Å, 2 Bi at 2.63 to 2.97 Å and 2 O at 3.08 Å, where O had 2 Bi at 2.09 to 2.33 Å, 2 Ag at 2.21 to 2.88 Å and 2 O at 3.00 to 3.11 Å, and lies 0.9 Å off the site. At a charge of −1, it has 3 Ag at 2.55 to 3.00 Å, 2 Bi at 2.87 to 3.05 Å and 2 O at 2.93 to 3.01 Å, where O had 2 Bi at 2.09 to 2.33 Å, 1 Ag at 2.21 Å and 1 O at 3.11 Å, and lies 1.4 Å off the site, and one O atom has moved 1.0 Å away from the defect's site.", "At a charge of −1, DD-RSH-CAM leaves a force of 0.8 eV/Å, net of any in the perfect cell, on an atom, so that state might gain up to some tenths of an eV by relaxing.", "Not every starting structure settled in the search for a distortion that traps a hole at a charge of −1, so a lower state at a charge of 0 may have been missed."]}, "run_times": {"this_property": ["Our DFT code, r²SCAN DFPT permittivity and Born charges with their ground state (24 atoms, 72 k-points, further k-points of its own for the field's response): 84 s on 16 vCPUs (AMD EPYC).", "Our DFT code, RPA@r²SCAN dielectric matrix at one q-point with its ground state (24 atoms, 2 k-points, 1,524 empty bands, 150 eV screening cutoff): 56 s on 16 vCPUs (AMD EPYC).", "Our DFT code, DD-RSH-CAM single point (24 atoms, 54 k-points): 5.7 min on 16 vCPUs (AMD EPYC).", "Our DFT code, DD-RSH-CAM's screened stand-in single point with band energies (24 atoms, 54 k-points, bands at 4 k-points): 8.8 min on 16 vCPUs (AMD EPYC).", "Our DFT code, r²SCAN single point (24 atoms, 24 k-points): 17 s on 4 vCPUs (AMD EPYC).", "Our DFT code, HSE06 single point with band energies (24 atoms, 54 k-points, bands at 4 k-points): 5.7 min on 16 vCPUs (AMD EPYC).", "Our DFT code, r²SCAN single point with band energies (24 atoms, 75 k-points, bands at 4 k-points): 41 s on 4 vCPUs (AMD EPYC).", "Our DFT code, r²SCAN DFPT Γ-point phonons, permittivity and Born charges with their ground state (24 atoms, 72 k-points, further k-points of its own for the field's response): 3.7 min on 16 vCPUs (AMD EPYC).", "pydefect, finite-size charge corrections, 14 runs: 2 to 4 s each on 4 vCPUs (AMD EPYC), summing to 36 s.", "Its runs, timed or not, include those on the perfect crystal, and the semilocal search for the defect's structures."]}}